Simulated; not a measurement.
{"formula": "C10H18O2", "space_group": "P2_1", "property": "orbital make-up of the electronic states", "method": {"name": "r²SCAN+rVV10, with Löwdin's projections of the states", "program": "our DFT code", "known_error": "In our tests on 61 crystals, our DFT code and VASP agreed within 0.05 eV on a centre and 1 point on a share nine times in ten, but another choice of orbitals often changes a share by 10 to 60% of itself, and typically moves a centre by 0.1 eV, or by 0.3 for an early metal's d and 0.7 for a metal's p."}, "notes": ["Our DFT code projects the states on free atoms' orbitals, made orthogonal by Löwdin's method, and our own script averages over energy, so counts and shares are approximate.", "A shell's centre is the mean energy of the middle 80% of its filled states, over all its element's atoms, and its marks are the means around their 10% and 90% points. Its count includes its share of the bonds, so a formally empty shell has one too.", "What a shell has below the lowest energy that is counted, as in the 2s bands of N, O and F, is left out, so its count can be short.", "Energies are from the valence-band top, and states are counted down to −12 eV. A shell may have gaps between its marks, so its centre is a mean and needn't be a level. Weight in a distant band can pull a mark far out, and the centre too.", "The shares of the highest filled and the lowest empty state are means over any states that are degenerate with them. Those within 0.3 eV can differ, since a flatter band nearby can outweigh that state.", "The rest of the states lies in shells that aren't named, such as most elements' outer s, or in no orbital, as between the atoms.", "The remaining notes are on the crystal's structure and ground state.", "In a crystal of molecules, the gap in r²SCAN+rVV10 was typically 35 to 45% narrower than by G₀W₀ in our tests."], "values": {"filled_shells": {"C 2p": {"electrons_per_atom": 3.0, "centre_eV": -4.2, "lower_mark_eV": -8.1, "upper_mark_eV": -1.5}, "H 1s": {"electrons_per_atom": 0.7, "centre_eV": -4.57, "lower_mark_eV": -9.8, "upper_mark_eV": -1.8}, "O 2p": {"electrons_per_atom": 4.7, "centre_eV": -3.22, "lower_mark_eV": -7.4, "upper_mark_eV": -0.2}}, "shares_within_0.3_eV_of_the_valence_band_top_percent": {"O 2p": 55, "C 2p": 38, "H 1s": 4, "the rest": 3}, "shares_within_0.3_eV_of_the_conduction_band_bottom_percent": {"C 2p": 60, "O 2p": 26, "H 1s": 9, "the rest": 6}, "shares_of_the_highest_filled_state_percent": {"O 2p": 55, "C 2p": 38, "H 1s": 4, "the rest": 3}, "shares_of_the_lowest_empty_state_percent": {"C 2p": 58, "O 2p": 25, "H 1s": 10, "the rest": 7}}, "structure": {"cell": {"a": 5.264, "b": 9.515, "c": 9.166, "beta": 91.13}, "sites": [["C", "2a", 0.1088, 0, 0.2493], ["C", "2a", 0.1672, 0.2248, 0.3932], ["C", "2a", 0.1798, 0.2219, 0.1121], ["C", "2a", 0.2231, 0.4506, 0.2512], ["C", "2a", 0.2408, 0.1411, 0.2547], ["C", "2a", 0.2535, 0.1459, 0.5301], ["C", "2a", 0.2718, 0.1402, 0.9803], ["C", "2a", 0.2655, 0.8695, 0.2436], ["C", "2a", 0.2899, 0.3699, 0.39], ["C", "2a", 0.3014, 0.3673, 0.1177], ["H", "2a", 0.0276, 0.7341, 0.8957], ["H", "2a", 0.0184, 0.4702, 0.2461], ["H", "2a", 0.1801, 0.0376, 0.9693], ["H", "2a", 0.1783, 0.6616, 0.6459], ["H", "2a", 0.1572, 0.7838, 0.194], ["H", "2a", 0.1651, 0.0422, 0.5369], ["H", "2a", 0.201, 0.2064, 0.6261], ["H", "2a", 0.2294, 0.4267, 0.4872], ["H", "2a", 0.2347, 0.1988, 0.8796], ["H", "2a", 0.2515, 0.4235, 0.0168], ["H", "2a", 0.3172, 0.5531, 0.2531], ["H", "2a", 0.31, 0.8396, 0.357], ["H", "2a", 0.4456, 0.8864, 0.1898], ["H", "2a", 0.4464, 0.1235, 0.2602], ["H", "2a", 0.4597, 0.1321, 0.5321], ["H", "2a", 0.477, 0.1228, 0.9896], ["H", "2a", 0.4961, 0.3568, 0.3994], ["H", "2a", 0.509, 0.3545, 0.1192], ["O", "2a", 0.1024, 0.7462, 0.6045], ["O", "2a", 0.1242, 0.4939, 0.7487]], "relaxed_in": "r²SCAN+rVV10", "starting_structure": "a measured one from the Crystallography Open Database"}, "ground_state": {"method": "r²SCAN+rVV10", "program": "our DFT code", "energy_above_hull_meV_per_atom": 89, "magnetic_order": "none"}, "notes_on_the_results": {"notes": ["The remaining notes are on the crystal's structure and ground state.", "Its volume ends 7% smaller than in the measured structure from which it began. The calculation leaves out thermal and zero-point expansion."]}, "run_times": {"this_property": ["Our DFT code, r²SCAN+rVV10 single point with density of states (60 atoms, 45 k-points, 396-point k-mesh for the density of states): 4.2 min on 16 vCPUs (Intel Xeon)."]}}